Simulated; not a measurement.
{"material": "amorphous SiO₂/largely crystalline HfO₂ with an oxide layer of 75% W and 25% Ge", "family": "dipole layers between amorphous silica and largely crystalline hafnia", "design": {"dopant": "W", "codopant": "Ge", "share": 25}, "added_cations_1e14_per_cm2": {"Ge": 1.81, "W": 5.44}, "method": "Learned potentials made this structure. NEP89 quenched the two films, and PET-MAD relaxed them, and then, with every mass set to 25 u, melted the middle of the stack at 5000 K, held it at 3200 K for 4.5 ps, cooled it to 1400 K in 9 ps and then to 100 K, and relaxed it. r²SCAN at 500 eV (PAW, Γ point, dipole correction) then relaxed it for up to 12 steps, towards 0.12 eV/Å. Atoms tagged 0 stayed where the potentials put them, and those tagged 2 moved as one body. The undoped stacks' and crystalline oxides' values were calculated beforehand in the DFT code, with the same PAW files. A threshold shift is the vacuum step of a blank, which is the same stack with a layer of HfO₂, less this stack's.", "check_against_measurements": "This method missed its check: for six elements, differences between mean shifts were 0.32 V off, where 0.25 was allowed and predicting no change gives 0.44. That supports a large change's direction, and not its size. The other quantities are unchecked. No measured shift was compared for Ge. No measured shift was compared for W.", "limits": "There is no silicon channel, gate metal or fixed charge, and the layer was put at the interface by hand. The potentials have no explicit long-range electrostatics. PET-MAD's energies favour large dipoles more than r²SCAN's do, so it probably exaggerates differences between layers. The slab's free faces can set its gap. The melt's height is fixed by an assumed volume for each oxide, which the added thickness mostly repeats.", "note": "This is one small glass. Its step scatters from glass to glass by 0.6 to 1.2 V, depending on the layer, so only the mean of many is a prediction. A state's shares are as the DFT code divides it among the atoms, and another division would give other shares.", "zero_of_the_shifts": "The blank only adds HfO₂ to HfO₂, which should shift nothing, yet its vacuum step lies 0.26 ± 0.05 V from that of the stack with no layer, for an unknown cause. So the zero of these shifts is unsure by about that much, and those from the blank were mostly more negative than the measured ones.", "threshold_shift_of_all_cells_V": {"mean": -0.291, "standard_error": 0.09, "cells": 120, "mean_from_the_stack_with_no_layer": -0.028}, "r2SCAN": {"vacuum_step_hafnia_less_silica_eV": -0.819, "slab_gap_eV": 2.645, "highest_filled_state_shares": {"O": 0.96, "Si": 0.0, "Hf": 0.04, "W": 0.0, "Ge": 0.0}, "lowest_empty_state_shares": {"O": 0.36, "Si": 0.0, "Hf": 0.05, "W": 0.58, "Ge": 0.01}, "threshold_shift_V": 0.085, "largest_force_left_eV_per_angstrom": 0.111, "dopants": {"Ge": {"effective_coordination_number": 3.96, "oxygen_bond_angstrom": 1.749, "share_of_its_oxygens_on_Si": 0.25, "share_of_its_oxygens_on_Hf": 0.62}, "W": {"effective_coordination_number": 4.26, "oxygen_bond_angstrom": 1.817, "share_of_its_oxygens_on_Si": 0.11, "share_of_its_oxygens_on_Hf": 0.74}}, "Si_O_Si_bridges": 44, "oxygens_on_one_Si": 8, "O_O_bonds": 0}, "structure_from_the_learned_potentials": {"cell_angstrom": [10.5, 10.5, 30.0], "elements": "O O Si O O O O O O O Si O O O Si Si O O Si Si O O Si Si O O Si O Si Si O Si Si Si Si Si O Si Si O Si O Si O O O O O Si O O O O O O Si O O O O O O O Si O O Si O O O O O O Hf Hf Hf O O O Hf O O O O O Hf O O O Hf Hf Hf O O O Hf O O O O O Hf O O O O O O O Hf O O O O Hf O Hf O O Hf Hf O O O Hf O O O O O Hf O Hf Hf Hf Hf O Hf O O O Hf O Hf O O W W O O O W O O O O W O O O O O O O Ge O O W O O O O Ge W", "tags": "101000101101001011110110100000111000111111111010111100001000001000010111221122212111221111121222212112122121221211111212211122222221111211122221111111111111111111111111111111", "positions_angstrom": [[5.201, 8.832, 13.471], [10.096, 2.97, 5.929], [2.17, 0.297, 11.222], [10.276, 7.886, 8.052], [8.275, 9.634, 7.409], [0.673, 5.413, 7.171], [8.276, 4.924, 10.222], [6.567, 9.819, 5.264], [1.214, 6.239, 9.624], [8.489, 5.361, 14.397], [7.968, 6.648, 6.278], [4.447, 2.043, 19.205], [10.433, 0.871, 7.474], [6.603, 4.826, 8.27], [3.652, 9.348, 13.327], [10.237, 1.318, 5.919], [5.667, 9.809, 16.272], [6.898, 7.632, 15.079], [6.545, 7.908, 13.495], [1.56, 4.928, 10.541], [8.426, 7.992, 5.422], [1.974, 5.04, 12.101], [5.153, 5.605, 12.112], [3.906, 7.888, 7.828], [4.272, 6.798, 11.406], [9.047, 0.356, 5.294], [1.273, 0.52, 8.305], [5.052, 3.951, 6.448], [8.095, 9.594, 5.796], [8.754, 8.41, 8.361], [5.776, 4.638, 10.952], [5.087, 7.755, 10.378], [3.021, 2.572, 9.453], [2.573, 0.771, 5.765], [4.541, 2.48, 6.899], [5.128, 10.182, 5.929], [1.192, 0.476, 12.517], [8.326, 1.645, 11.575], [7.407, 9.359, 11.107], [10.464, 8.887, 13.754], [6.755, 5.288, 9.81], [5.853, 9.067, 10.844], [2.715, 4.485, 13.435], [2.776, 4.128, 9.814], [10.265, 3.18, 13.999], [2.347, 10.496, 7.2], [6.334, 6.424, 12.859], [4.578, 6.407, 7.679], [9.356, 3.755, 9.889], [0.2, 4.065, 10.692], [6.336, 6.849, 9.861], [8.926, 2.235, 10.22], [7.896, 7.128, 7.847], [5.435, 1.147, 6.611], [3.135, 2.264, 6.103], [9.962, 4.317, 6.891], [7.317, 0.479, 11.16], [4.354, 2.448, 8.506], [2.32, 7.533, 7.589], [6.473, 6.124, 5.921], [8.878, 5.3, 6.168], [1.109, 0.936, 5.084], [4.037, 8.359, 9.332], [0.96, 6.769, 8.065], [9.624, 3.639, 8.338], [4.681, 8.892, 6.814], [5.628, 5.337, 7.072], [1.744, 2.064, 8.617], [3.78, 10.468, 5.005], [8.429, 8.842, 9.913], [7.843, 3.05, 12.33], [1.385, 10.313, 9.794], [5.884, 5.687, 22.984], [7.139, 2.185, 24.566], [0.14, 9.166, 20.614], [5.706, 2.157, 20.882], [8.607, 5.689, 23.171], [5.885, 2.185, 22.984], [5.847, 0.436, 24.94], [0.307, 0.998, 17.532], [5.845, 7.442, 24.94], [9.01, 1.644, 17.014], [2.632, 2.96, 13.981], [10.197, 7.363, 21.357], [0.592, 3.937, 24.932], [9.723, 7.437, 23.459], [7.308, 0.898, 20.327], [0.87, 6.875, 19.024], [10.034, 2.282, 19.106], [3.041, 1.697, 15.403], [7.298, 0.812, 16.068], [7.141, 9.184, 24.566], [7.674, 10.146, 17.808], [3.359, 2.188, 23.18], [5.887, 9.182, 22.982], [9.721, 3.937, 23.458], [0.593, 0.436, 24.933], [4.257, 4.891, 18.77], [8.609, 9.186, 23.172], [2.024, 1.538, 19.72], [5.988, 6.533, 20.323], [4.471, 7.44, 23.47], [7.116, 3.467, 20.039], [8.288, 7.435, 24.989], [3.033, 3.937, 24.992], [10.171, 0.475, 21.284], [5.845, 3.939, 24.941], [9.18, 4.485, 16.873], [8.286, 3.937, 24.984], [1.884, 9.186, 24.565], [9.914, 3.922, 21.396], [0.591, 7.437, 24.933], [8.501, 8.832, 20.145], [0.199, 9.683, 18.51], [0.553, 2.304, 20.841], [3.986, 8.039, 17.846], [2.849, 3.314, 18.537], [0.635, 5.681, 22.976], [4.466, 0.599, 21.373], [1.885, 5.685, 24.564], [7.14, 5.687, 24.565], [9.518, 6.941, 16.766], [6.645, 7.396, 17.534], [5.287, 1.75, 15.333], [9.722, 0.438, 23.46], [3.357, 9.19, 23.18], [3.032, 0.438, 24.995], [3.357, 5.689, 23.178], [0.632, 2.185, 22.978], [8.288, 0.436, 24.987], [4.473, 0.438, 23.471], [6.68, 2.429, 17.419], [8.376, 3.264, 18.315], [7.666, 5.982, 16.255], [3.546, 0.162, 19.618], [4.473, 3.94, 23.468], [1.749, 4.101, 20.191], [1.944, 8.551, 18.047], [0.844, 0.598, 15.437], [0.634, 9.182, 22.978], [8.605, 2.186, 23.171], [1.886, 2.187, 24.564], [3.031, 7.437, 24.993], [0.419, 5.543, 20.807], [3.874, 3.303, 16.688], [3.015, 1.643, 10.797], [8.62, 3.635, 13.924], [7.206, 9.841, 19.474], [2.635, 8.105, 13.651], [4.326, 7.058, 15.463], [2.176, 9.136, 20.123], [10.353, 0.062, 13.913], [6.182, 4.744, 15.712], [5.439, 9.519, 19.459], [1.804, 2.234, 17.117], [4.303, 4.753, 13.163], [5.821, 4.974, 19.666], [8.719, 0.02, 14.924], [3.29, 9.745, 11.782], [1.473, 4.803, 17.4], [7.686, 8.658, 12.571], [9.282, 0.936, 12.622], [7.722, 2.572, 14.999], [2.748, 10.328, 17.719], [5.565, 3.241, 16.258], [3.402, 0.029, 14.391], [7.032, 5.022, 18.19], [0.007, 5.747, 17.702], [2.152, 5.428, 14.637], [9.638, 5.077, 19.204], [1.616, 7.546, 16.359], [4.929, 3.993, 21.182], [2.587, 7.045, 15.008], [5.299, 8.111, 16.626]]}, "structure_after_r2SCAN": {"cell_angstrom": [10.5, 10.5, 30.0], "elements": "O O Si O O O O O O O Si O O O Si Si O O Si Si O O Si Si O O Si O Si Si O Si Si Si Si Si O Si Si O Si O Si O O O O O Si O O O O O O Si O O O O O O O Si O O Si O O O O O O Hf Hf Hf O O O Hf O O O O O Hf O O O Hf Hf Hf O O O Hf O O O O O Hf O O O O O O O Hf O O O O Hf O Hf O O Hf Hf O O O Hf O O O O O Hf O Hf Hf Hf Hf O Hf O O O Hf O Hf O O W W O O O W O O O O W O O O O O O O Ge O O W O O O O Ge W", "tags": "101000101101001011110110100000111000111111111010111100001000001000010111221122212111221111121222212112122121221211111212211122222221111211122221111111111111111111111111111111", "positions_angstrom": [[5.358, 8.907, 13.424], [10.096, 2.97, 5.929], [2.269, 0.316, 11.197], [10.276, 7.886, 8.052], [8.275, 9.634, 7.409], [0.673, 5.413, 7.171], [8.307, 4.968, 10.199], [6.567, 9.819, 5.264], [1.226, 6.259, 9.628], [8.831, 5.554, 14.271], [7.968, 6.648, 6.278], [4.923, 2.376, 19.133], [10.433, 0.871, 7.474], [6.603, 4.826, 8.27], [3.83, 9.487, 13.32], [10.237, 1.318, 5.919], [6.027, 10.014, 16.185], [7.146, 7.778, 14.98], [6.701, 7.983, 13.422], [1.589, 4.957, 10.551], [8.426, 7.992, 5.422], [2.065, 5.062, 12.097], [5.253, 5.693, 12.112], [3.906, 7.888, 7.828], [4.356, 6.89, 11.438], [9.047, 0.356, 5.294], [1.273, 0.52, 8.305], [5.052, 3.951, 6.448], [8.095, 9.594, 5.796], [8.754, 8.41, 8.361], [5.814, 4.691, 10.952], [5.138, 7.82, 10.362], [3.023, 2.591, 9.435], [2.573, 0.771, 5.765], [4.541, 2.48, 6.899], [5.128, 10.182, 5.929], [1.343, 0.537, 12.518], [8.419, 1.69, 11.603], [7.47, 9.447, 11.065], [10.6, 9.01, 13.849], [6.781, 5.324, 9.794], [5.924, 9.14, 10.776], [2.832, 4.587, 13.451], [2.773, 4.148, 9.786], [10.517, 3.29, 13.814], [2.347, 10.496, 7.2], [6.473, 6.49, 12.82], [4.578, 6.407, 7.679], [9.383, 3.789, 9.889], [0.213, 4.119, 10.717], [6.366, 6.888, 9.84], [8.976, 2.269, 10.226], [7.896, 7.128, 7.847], [5.435, 1.147, 6.611], [3.135, 2.264, 6.103], [9.962, 4.317, 6.891], [7.363, 0.558, 11.197], [4.354, 2.448, 8.506], [2.32, 7.533, 7.589], [6.473, 6.124, 5.921], [8.878, 5.3, 6.168], [1.109, 0.936, 5.084], [4.057, 8.378, 9.325], [0.96, 6.769, 8.065], [9.624, 3.639, 8.338], [4.681, 8.892, 6.814], [5.628, 5.337, 7.072], [1.738, 2.069, 8.618], [3.78, 10.468, 5.005], [8.481, 8.9, 9.89], [7.957, 3.108, 12.346], [1.439, 10.322, 9.801], [6.461, 6.059, 22.902], [7.716, 2.557, 24.483], [0.626, 9.522, 20.55], [6.208, 2.51, 20.807], [9.184, 6.061, 23.088], [6.461, 2.558, 22.901], [6.424, 0.808, 24.858], [0.641, 1.3, 17.456], [6.422, 7.814, 24.857], [9.348, 1.953, 16.986], [2.818, 3.08, 14.038], [10.725, 7.727, 21.287], [1.169, 4.31, 24.849], [10.3, 7.809, 23.376], [7.762, 1.213, 20.242], [1.364, 7.221, 18.959], [10.502, 2.645, 19.021], [3.444, 1.871, 15.435], [7.59, 1.09, 16.086], [7.718, 9.556, 24.483], [8.064, 10.419, 17.765], [3.936, 2.56, 23.097], [6.464, 9.554, 22.9], [10.298, 4.309, 23.375], [1.17, 0.809, 24.85], [4.749, 5.187, 18.666], [9.186, 9.558, 23.089], [2.513, 1.879, 19.662], [6.416, 6.891, 20.217], [5.048, 7.812, 23.387], [7.601, 3.817, 19.963], [8.865, 7.807, 24.906], [3.61, 4.309, 24.909], [10.674, 0.836, 21.206], [6.422, 4.312, 24.858], [9.682, 4.807, 16.789], [8.863, 4.309, 24.902], [2.46, 9.558, 24.483], [10.428, 4.297, 21.306], [1.168, 7.809, 24.85], [8.962, 9.146, 20.098], [0.658, 10.015, 18.449], [1.036, 2.669, 20.757], [4.381, 8.287, 17.781], [3.266, 3.624, 18.454], [1.212, 6.053, 22.893], [4.989, 0.942, 21.288], [2.462, 6.057, 24.482], [7.717, 6.059, 24.483], [9.862, 7.268, 16.685], [7.03, 7.653, 17.428], [5.652, 1.993, 15.349], [10.299, 0.81, 23.377], [3.933, 9.562, 23.097], [3.609, 0.81, 24.912], [3.934, 6.061, 23.096], [1.208, 2.557, 22.895], [8.865, 0.808, 24.904], [5.05, 0.81, 23.388], [7.058, 2.769, 17.412], [8.832, 3.607, 18.235], [8.103, 6.245, 16.174], [4.052, 0.517, 19.546], [5.05, 4.312, 23.386], [2.251, 4.445, 20.122], [2.41, 8.893, 18.003], [1.047, 0.725, 15.44], [1.21, 9.554, 22.895], [9.182, 2.558, 23.089], [2.462, 2.559, 24.481], [3.608, 7.809, 24.91], [0.931, 5.911, 20.702], [4.244, 3.587, 16.604], [3.075, 1.675, 10.777], [8.891, 3.82, 13.811], [7.638, 10.125, 19.448], [2.786, 8.313, 13.776], [4.599, 7.197, 15.448], [2.657, 9.481, 20.018], [10.546, 0.192, 13.923], [6.566, 5.03, 15.679], [5.877, 9.77, 19.434], [2.191, 2.469, 17.059], [4.416, 4.877, 13.193], [6.294, 5.318, 19.579], [8.917, 0.262, 14.918], [3.408, 9.792, 11.767], [1.9, 5.044, 17.387], [7.815, 8.726, 12.49], [9.431, 0.959, 12.571], [8.062, 2.874, 15.03], [3.29, 10.637, 17.606], [5.947, 3.537, 16.231], [3.694, 0.234, 14.327], [7.538, 5.354, 18.117], [0.499, 6.131, 17.574], [2.296, 5.603, 14.609], [10.141, 5.487, 19.103], [1.923, 7.617, 16.462], [5.437, 4.351, 21.098], [2.869, 7.16, 15.051], [5.666, 8.311, 16.526]]}, "run_times": ["melt and quench of 2 cells with the learned potential PET-MAD, 64 runs (174 atoms): 2,269 to 6,109 s each on 4 vCPUs (AMD EPYC, Intel Xeon).", "r²SCAN relaxation, 127 runs (174 atoms): 127 to 1,361 s each on 16 vCPUs (AMD EPYC, Intel Xeon).", "HSE06 single point, 4 runs (174 atoms): 421 to 807 s each on 16 vCPUs (AMD EPYC, Intel Xeon)."]}